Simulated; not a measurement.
{"formula": "CaCuGe3", "space_group": "C2/m", "property": "orbital make-up of the electronic states", "method": {"name": "r²SCAN, with Löwdin's projections of the states", "program": "our DFT code", "known_error": "In our tests on 61 crystals, our DFT code and VASP agreed within 0.05 eV on a centre and 1 point on a share nine times in ten, but another choice of orbitals often changes a share by 10 to 60% of itself, and typically moves a centre by 0.1 eV, or by 0.3 for an early metal's d and 0.7 for a metal's p."}, "notes": ["Our DFT code projects the states on free atoms' orbitals, made orthogonal by Löwdin's method, and our own script averages over energy, so counts and shares are approximate.", "A shell's centre is the mean energy of the middle 80% of its filled states, over all its element's atoms, and its marks are the means around their 10% and 90% points. Its count includes its share of the bonds, so a formally empty shell has one too.", "Energies are from the Fermi level, and states are counted down to −12 eV, or −17 for Ge 4s and Ge 4p. A shell may have gaps between its marks, so its centre is a mean and needn't be a level. Weight in a distant band can pull a mark far out, and the centre too.", "Densities of states are of both spins, and are converged to about 5%, except beside narrow peaks and in dips. Those at the Fermi level are averaged over about 0.1 eV, so beside a steep edge they take in its tail.", "The rest of the states lies in shells that aren't named, such as most elements' outer s, or in no orbital, as between the atoms. Most metals' empty p shells aren't projected on, so their neighbours' counts and shares take in part of that weight.", "The empty d shell of Ca is projected on for the shares, and not for the counts.", "The d shell of Ca is wide enough to take in part of the neighbours' states, so its weight at the Fermi level can be too high."], "structure": {"cell": {"a": 21.944, "b": 4.202, "c": 4.165, "beta": 90.14}, "sites": [["Ca", "4i", 0.0819, 0, 0.2532], ["Cu", "4i", 0.3618, 0, 0.2728], ["Ge", "4i", 0.1947, 0, 0.8047], ["Ge", "4i", 0.3065, 0, 0.7608], ["Ge", "4i", 0.4689, 0, 0.2499]], "relaxed_in": "r²SCAN", "starting_structure": "a calculated one from the Alexandria database"}, "values": {"filled_shells": {"Cu 3d": {"electrons_per_atom": 9.7, "centre_eV": -3.99, "lower_mark_eV": -4.8, "upper_mark_eV": -2.7}, "Ge 4s": {"electrons_per_atom": 1.5, "centre_eV": -8.83, "lower_mark_eV": -11.6, "upper_mark_eV": -3.5}, "Ge 4p": {"electrons_per_atom": 3.0, "centre_eV": -3.4, "lower_mark_eV": -8.1, "upper_mark_eV": -0.9}}, "states_at_the_fermi_level_per_eV_per_atom": 0.26, "mean_states_per_eV_per_atom_in_ranges_from_the_fermi_level": {"−1.5 to 0 eV": 0.32, "−0.3 to 0 eV": 0.27, "0 to 0.3 eV": 0.24, "0 to 1.5 eV": 0.29}, "shares_at_the_fermi_level_percent": {"Ge 4p": 58, "Ca 3d": 20, "Ge 4s": 10, "Cu 3d": 6, "the rest": 5}, "states_at_the_fermi_level_per_eV_per_atom_of_its_element": {"Ca 3d": 0.26, "Cu 3d": 0.083, "Ge 4s": 0.043, "Ge 4p": 0.25}}, "ground_state": {"method": "r²SCAN", "program": "our DFT code", "energy_above_hull_meV_per_atom": 64, "magnetic_order": "none"}, "notes_on_the_results": {"notes": ["Within 1.5 eV of the Fermi level the density of states, per eV and atom and averaged over about 0.1 eV, is highest (0.51) at the lower end of that range. Within 1.5 eV of the Fermi level it is lowest (0.22) at +0.55 eV."]}, "run_times": {"this_property": ["Our DFT code, r²SCAN single point with density of states, 2 runs (10 atoms, 9×9×9 k-mesh, 16×16×16 k-mesh for the density of states): 2.6 to 3.1 min each on 16 vCPUs (Intel Xeon).", "Of these, the runs added for the analysis of the shells (methods run: r²SCAN) used 49 vCPU-minutes.", "Of these, the runs added for the analysis of the Fermi level (methods run: r²SCAN) used 42 vCPU-minutes.", "A calculation may also rest on runs that weren't added for it."]}}